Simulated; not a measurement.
{"material": "A free film of polar orthorhombic (Pca2₁) ZrO2 with (111) faces, 4 layers of cations thick, at its crystal's own lattice, with 4 × (H2O taken up) on each face of the cell, with 1 × (H⁺ taken off on the polarisation's positive face and H⁺ added on its negative one) in the cell", "series": ["A free film of polar orthorhombic (Pca2₁) ZrO2 with (111) faces, at its crystal's own lattice, with 4 × (H2O taken up) on each face of the cell, with 1 × (H⁺ taken off on the polarisation's positive face and H⁺ added on its negative one) in the cell. What changes is the thickness.", "A free film of a compound in the phase polar orthorhombic (Pca2₁) with (111) faces, 4 layers of cations thick, at its crystal's own lattice, with 4 × (H2O taken up) on each face of the cell, with 1 × (H⁺ taken off on the polarisation's positive face and H⁺ added on its negative one) in the cell. What changes is the compound."], "method": "Plane-wave PAW DFT in VASP 6.6.1, with static nuclei and a 600 eV cutoff, on a neutral periodic film of Zr16O40H16 with 14 Å of vacuum and a dipole correction. It was cut from the crystal's r²SCAN+rVV10 structure (indexed on a cell of 5.273, 5.062 and 5.085 Å at 90.0°, 90.0° and 90.0°), with a face of 7.175 × 7.310 Å at 60.8°. Energies are on a 1×2 k-mesh that is shifted off Γ. Levels are on a 2×2 one with Γ, which can miss a band's edge, and so are HSE06's energies, as differences from r²SCAN+rVV10's. One-shot HSE06 is HSE06's energy and levels on r²SCAN+rVV10's orbitals, without self-consistency. There is no vibrational energy, substrate or electrode. The learned potential PET-MAD, with an electrostatic term of ours, relaxed 1483 arrangements of a face on 1 cut of the crystal, with the inside held, and then 48 whole films. It also relaxed 5 starts made from the forms that like films take at another thickness or strain, in a smaller cell or in a like compound. With steps from PET-MAD, r²SCAN+rVV10 relaxed 5 structures, and this is the lowest that keeps the phase. The others ended +0.02, +0.07, +0.11 and +0.18 eV from it. No larger cell was searched, and no other phase unless this film or a like one fell into it. Every atom was free, with no symmetry. The other functionals' values are single points on that structure and on its crystal's. By our own marks, a film keeps its phase if at most a twentieth of its middle layers' bonds break, as few are new, and as vectors they lie within 0.35 Å of the crystal's on average. A bond that moves by over 1.2 Å counts as broken.", "known_errors": ["We have no measured energy for this sort of ending.", "The crystals' ionisation energies in HSE06, one-shot or self-consistent, against 9 from photoemission on oxides and GaN: 7% off on average (our mark is 10%), and 3 are too large in size; the changes between them are 71% off (mark 50%), and 24 of 27 go the right way. This missed our marks.", "A search with twice the effort, from another seed, found a lower form, by over 0.02 J/m², in 3 of 34 films with an ending or moved ions that keep their phase. The largest gain was 0.09 J/m², or 8% of their mean surface energy.", "The records give the forms so found, but a film with no such start may have missed as much.", "With hydrogen on the faces, the levels depend on which of several nearly tied arrangements is lowest. In 33 of our first 94 watered films with several forms, those within 0.1 eV of each other differed by over 0.5 eV in the vacuum's step, and by up to 1.9 eV, or 30% of an ionisation energy.", "In PBEsol, Quantum ESPRESSO's energies for each area differ from VASP's by 1.1% on average, in 82 of our bare films.", "On average over the 319 of our bare ZrO2 films that had both, one-shot HSE06 differs from self-consistent HSE06 by 0.2% in the energy for each area, +0.05 eV (+0.6%) in the ionisation energy and +0.12 eV (+2.4%) in the gap."], "doubts": ["Some of these results are doubtful; see the notes after them."], "thickness_at_the_crystal's_density_nm": 1.19, "r²SCAN+rVV10_phase": "Of the 81 bonds that its middle has as cut, it has broken 0, and it has made 0 new. As vectors they lie 0.09 Å from the crystal's. The coordination there is 6.7. So it keeps its phase.", "energies": {"about": "The film's energy over that of its crystal and the gases, for the area of its two faces, so it's their mean. The cell takes up 8 H2O, as free molecules at 0 K.", "surface_energy_J_per_m2": {"r²SCAN+rVV10": -0.319, "r²SCAN": -0.337, "PBEsol": -0.398, "LDA": -0.733, "one-shot HSE06": -0.18}, "the_compound's_usual_phase": "monoclinic (P2₁/c)", "the_film's_energy_over_that_phase's_crystal_and_the_gases_meV_per_cation": {"r²SCAN+rVV10": -79.1, "r²SCAN": -70.4, "PBEsol": -89.9, "LDA": -221.7, "one-shot HSE06": -1.9}, "its_own_crystal's_part_of_that_meV_per_cation": {"r²SCAN+rVV10": 34.8, "r²SCAN": 50.0, "PBEsol": 52.3, "LDA": 40.1, "one-shot HSE06": 62.4}, "coverage": "8.74 × (H2O taken up) per nm²", "energy_of_the_change_from_the_bare_film_eV": {"for": "the whole cell", "r²SCAN+rVV10": -10.712, "r²SCAN": -9.461, "PBEsol": -9.481, "LDA": -12.778, "one-shot HSE06": -7.991, "methods_agree_on_the_sign": "yes"}}, "r²SCAN+rVV10_stress": {"about": "The film's stress beyond its crystal's, as the mean of its two faces. It's positive where a face would shrink, and x is along the cell's first axis.", "surface_stress_N_per_m": {"xx": 1.03, "yy": 0.67, "xy": -0.01}}, "r²SCAN+rVV10_polarisation": {"the_crystal's_bound_charge_by_formal_charges": "0.91 e on each face of the cell (32 μC/cm²), positive on the bottom", "opposite_charge_of_the_moved_ions_e": 1, "cations'_mean_shift_against_the_anions_along_x_y_and_the_normal_A": {"in_the_crystal": [0.205, -0.115, -0.169], "in_the_film's_middle": [0.22, -0.127, -0.183]}, "about_that_shift": "The film's is the crystal's, plus the mean change in each middle cation's offset from the centre of the 8 anions that are its nearest in the unstrained crystal.", "that_shift_in_the_middle_along_the_crystal's_as_percent_of_it": 108}, "levels_eV": {"the_top's_vacuum_over_the_bottom's": {"r²SCAN+rVV10": -0.79, "r²SCAN": -0.79, "PBEsol": -0.78, "LDA": -0.79}, "about_the_edges": "Against the vacuum beside each face. The film's own edges are its last filled and first empty levels, wherever in the film they lie. The crystal's edges are those of the bulk, placed by the mean potential at the middle layers' cations, so they leave out surface states and confinement.", "the_film's_own_edges": {"r²SCAN+rVV10": {"top": {"ionisation_energy": 5.54, "electron_affinity": 1.03}, "bottom": {"ionisation_energy": 6.34, "electron_affinity": 1.83}, "gap": 4.51}, "one-shot HSE06": {"top": {"ionisation_energy": 6.3, "electron_affinity": 0.56}, "bottom": {"ionisation_energy": 7.09, "electron_affinity": 1.35}, "gap": 5.74}}, "the_crystal's_edges": {"r²SCAN+rVV10": {"top": {"ionisation_energy": 5.48, "electron_affinity": 1.1}, "bottom": {"ionisation_energy": 6.28, "electron_affinity": 1.89}, "gap": 4.39}, "one-shot HSE06": {"top": {"ionisation_energy": 6.23, "electron_affinity": 0.63}, "bottom": {"ionisation_energy": 7.02, "electron_affinity": 1.42}, "gap": 5.6}}, "change_in_the_crystal's_ionisation_energy_from_the_bare_film_as_the_faces'_mean": {"r²SCAN+rVV10": -1.55, "one-shot HSE06": -1.54, "methods_agree_on_the_sign": "yes"}}, "r²SCAN+rVV10_structure": {"about": "Coordinations are Hoppe's effective ones, with their weighted bond lengths. An anion's charge is Bader's, with its hydrogens'. A face's anions are those down to 1.2 Å under its outer layer of cations.", "space_group_within_0.05_A": "P1", "its_cut_leaves_two_like_faces": false, "the_crystal": {"coordination": 6.8, "bond_A": 2.148, "bader_charge_e": 2.68, "anions": ["4 O on 3 cations at 2.12 Å, -1.33 e", "4 O on 4 cations at 2.19 Å, -1.35 e"]}, "layers_of_cations_from_the_top": {"coordination": [6.7, 6.7, 6.8, 6.9], "bond_A": [2.148, 2.148, 2.151, 2.17], "bader_charge_e": [2.68, 2.68, 2.68, 2.68]}, "spacings_between_them_A": [2.955, 2.956, 2.949], "their_changes_from_the_crystal's_percent": [-0.4, -0.3, -0.6], "each_face's_anions_and_any_foreign_ones_inside": {"top": ["4 O on 3 cations at 2.13 Å, -1.32 e", "2 O on 4 cations at 2.18 Å, -1.34 e", "1 OH on 1 cation at 2.18 Å, -0.69 e", "2 OH on 2 cations at 2.22 Å, -0.71 e", "1 OH2 on 0 cations, -0.01 e", "2 OH2 on 1 cation at 2.36 Å, -0.00 e"], "bottom": ["4 O on 3 cations at 2.14 Å, -1.31 e", "2 O on 4 cations at 2.20 Å, -1.34 e", "1 OH on 1 cation at 2.12 Å, -0.70 e", "3 OH on 2 cations at 2.28 Å, -0.71 e", "1 OH on 3 cations at 2.29 Å, -0.69 e", "1 OH2 on 1 cation at 2.36 Å, +0.01 e"]}, "cell_A": [[7.175, 0.0, 0.0], [3.572, 6.378, 0.0], [0.0, 0.0, 30.2]], "fractional_positions": {"H": "0.3596 0.0998 0.7678; 0.2660 0.1150 0.7185; 0.5914 0.8346 0.7170; 0.4808 0.2308 0.7086; 0.8218 0.7333 0.6987; 0.9582 0.2716 0.6971; 0.4669 0.4403 0.6861; 0.9704 0.0059 0.6771; 0.3148 0.7977 0.6745; 0.9553 0.1286 0.2698; 0.7597 0.9274 0.2610; 0.3725 0.8361 0.2595; 0.8363 0.4350 0.2578; 0.5884 0.4114 0.2530; 0.0215 0.6058 0.2470; 0.2362 0.5976 0.2322", "O": "0.4018 0.0776 0.7372; 0.7029 0.7063 0.7027; 0.5491 0.2866 0.6885; 0.0941 0.1585 0.6873; 0.9128 0.9284 0.6608; 0.3744 0.6725 0.6564; 0.9760 0.5429 0.6394; 0.4563 0.0060 0.6362; 0.7841 0.3387 0.6238; 0.3325 0.3748 0.6011; 0.7923 0.8585 0.5877; 0.1563 0.9559 0.5875; 0.5756 0.6370 0.5624; 0.0542 0.3365 0.5517; 0.6453 0.2237 0.5467; 0.1278 0.6775 0.5411; 0.4597 0.0200 0.5258; 0.9865 0.0476 0.5012; 0.4524 0.5447 0.4911; 0.8227 0.6389 0.4888; 0.2375 0.3169 0.4633; 0.7054 0.0283 0.4531; 0.3070 0.9110 0.4495; 0.7918 0.3612 0.4448; 0.1144 0.7085 0.4319; 0.6477 0.7340 0.4026; 0.1105 0.2290 0.3924; 0.4699 0.3297 0.3915; 0.8930 0.9978 0.3641; 0.3411 0.7396 0.3603; 0.9753 0.6018 0.3531; 0.4477 0.0462 0.3441; 0.7497 0.4087 0.3419; 0.3049 0.4184 0.3062; 0.7724 0.9056 0.2927; 0.0836 0.0604 0.2889; 0.4425 0.7100 0.2771; 0.9069 0.5003 0.2733; 0.6830 0.2647 0.2595; 0.0925 0.6946 0.2415", "Zr": "0.6575 0.6781 0.6240; 0.1372 0.2212 0.6186; 0.6469 0.1541 0.6185; 0.1196 0.7016 0.6113; 0.3214 0.3552 0.5247; 0.3064 0.8495 0.5223; 0.7998 0.9009 0.5177; 0.7892 0.3869 0.5162; 0.9813 0.0383 0.4260; 0.9687 0.5333 0.4247; 0.4615 0.5827 0.4217; 0.4471 0.0713 0.4170; 0.6442 0.7161 0.3295; 0.6247 0.2180 0.3262; 0.1159 0.2927 0.3260; 0.1279 0.7535 0.3171"}}, "notes_on_the_results": {"doubts": ["Some of its molecules are on no cation, and can turn at little cost, so its levels and the vacuum's step are those of just one of many nearly tied arrangements."]}, "run_times": ["a crystal's r²SCAN+rVV10 relaxation in VASP, with steps from PET-MAD, 2 runs (12 atoms): 274 to 1,361 s each on 16 vCPUs (AMD EPYC).", "a search of the faces with the learned potential PET-MAD, 5 runs (48 to 72 atoms): 250 to 1,300 s each on 16 vCPUs (AMD EPYC, Intel Xeon).", "a film's r²SCAN+rVV10 relaxation in VASP, with steps from PET-MAD, 8 runs (48 to 72 atoms): 377 to 1,415 s each on 16 vCPUs (AMD EPYC, Intel Xeon).", "relaxations with the learned potential PET-MAD, 3 runs (48 to 72 atoms): 45 to 147 s each on 8 vCPUs (AMD EPYC, Intel Xeon).", "a film's single points in VASP, in r²SCAN+rVV10, r²SCAN, PBEsol and the LDA, with Bader's charges by critic2, 2 runs (48 to 72 atoms): 751 to 1,966 s each on 16 vCPUs (AMD EPYC).", "a film's one-shot HSE06 single point in VASP, after one in r²SCAN+rVV10, 2 runs (48 to 72 atoms): 959 to 1,248 s each on 16 vCPUs (AMD EPYC, Intel Xeon).", "a crystal's single points in VASP, in r²SCAN+rVV10, r²SCAN, PBEsol and the LDA, with Bader's charges by critic2 (12 atoms): 209 s on 8 vCPUs (Intel Xeon).", "a crystal's one-shot HSE06 single point in VASP, after one in r²SCAN+rVV10, 3 runs (12 atoms): 171 to 297 s each on 8 vCPUs (AMD EPYC).", "a crystal's single points in VASP, in r²SCAN+rVV10, r²SCAN, PBEsol and the LDA, with Bader's charges by critic2, 2 runs (12 atoms): 179 to 240 s each on 16 vCPUs (AMD EPYC).", "a film's r²SCAN+rVV10 single point in VASP, as a triplet (48 atoms): 1,274 s on 16 vCPUs (AMD EPYC).", "a film's HSE06 single point in VASP, after one in r²SCAN+rVV10 (48 atoms): 8,761 s on 32 vCPUs (AMD EPYC).", "a crystal's HSE06 single point in VASP, after one in r²SCAN+rVV10 (12 atoms): 880 s on 32 vCPUs (Intel Xeon).", "a molecule's r²SCAN+rVV10 relaxation in VASP, and its single points in the other functionals (3 atoms): 457 s on 16 vCPUs (AMD EPYC)."]}